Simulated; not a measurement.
{"formula": "WNi4P16", "space_group": "C2/c", "property": "surface energy and work function", "of": {"face": "(1 0 0)", "terminations": ["P, with P at 0.15 Å and 2 Ni at 0.71 Å beneath it as cut", "2 P, with P at 0.39 Å beneath it as cut"]}, "method": {"name": "r²SCAN on a slab", "program": "dft", "known_error": "In our r²SCAN tests, work functions were 0.2 eV too low on average and up to 0.7 (37 faces of 16 crystals), and five elements' mean surface energies within 21% of measurement; compounds' are untested."}, "notes": ["The slab has no spin, so any moment that Ni would take up at the face is left out.", "The surface stress is rough: in our test on one face of a metal, it went from 0.8 to 1.9 N/m with the mesh and the thickness.", "The cut breaks 9.5 Ni–P (2.21 to 2.34 Å) and 3.2 P–P (2.25 Å) bonds per nm², for the two new faces together.", "The slab's two sides differ, so its energy and stress are their means, and any pair of numbers is in the order of the terminations.", "The slab is bare and stoichiometric. A learned potential (PET-OMat) chose its cut and starting positions, from which r²SCAN relaxed it, with its middle held. A reconstruction may have been missed, and no other thickness was tried.", "The values leave out spin–orbit coupling."], "values": {"mean_surface_energy_J_per_m2": 0.81, "work_function_eV": [5.32, 5.38], "mean_tensile_surface_stress_averaged_over_directions_N_per_m": 2.5, "outer_atoms_move_out_from_slab_middle_A": [{"P": -0.09}, {"P": 0.04}]}, "structure": {"cell": {"a": 19.624, "b": 5.683, "c": 11.118, "beta": 101}, "sites": [["W", "4e", 0, 0.1051, 0.25], ["Ni", "8f", 0.1062, 0.4048, 0.5748], ["Ni", "8f", 0.2495, 0.056, 0.1286], ["P", "8f", 0.0038, 0.2373, 0.6068], ["P", "8f", 0.0617, 0.4482, 0.3684], ["P", "8f", 0.0622, 0.2184, 0.0805], ["P", "8f", 0.1209, 0.0046, 0.8397], ["P", "8f", 0.141, 0.3727, 0.7812], ["P", "8f", 0.1419, 0.0389, 0.543], ["P", "8f", 0.2132, 0.4355, 0.0542], ["P", "8f", 0.2211, 0.1622, 0.3123]], "relaxed_in": "r²SCAN", "starting_structure": "a calculated one from the Materials Project", "slab": {"atoms": 84, "thickness_A": 19.3, "surface_cell": {"a": 5.68, "b": 11.12, "gamma": 90.0}}}, "ground_state": {"method": "r²SCAN", "program": "dft", "energy_above_hull_meV_per_atom": 12, "magnetic_order": "none"}, "run_times": {"this_property": ["The learned potential PET-OMat, first guess at the structure, which DFT may not use (42 atoms): 10 s on 4 vCPUs (AMD EPYC).", "The learned potential PET-OMat, screening and relaxations of candidate slabs, 4 runs: from 83 s (at most 112 atoms, 1 face) to 4.0 min (at most 200 atoms, 6 faces) on 16 vCPUs (AMD EPYC), summing to 11 min.", "r²SCAN relaxation in a fixed cell, 3 runs (cell with vacuum): from 56 s (42 atoms, 28 k-points, 7 steps) to 2.3 min (84 atoms, 28 k-points, 5 steps) on 16 vCPUs (AMD EPYC), summing to 4.8 min.", "r²SCAN single point, 6 runs: from 58 s (42 atoms, 60 k-points, cell with vacuum) to 2.1 min (84 atoms, 50 k-points, cell with vacuum) on 16 vCPUs (AMD EPYC), summing to 9.6 min.", "Together these used 6.7 vCPU-hours.", "These runs were for 3 cuts of its faces together."]}}